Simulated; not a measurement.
{"formula": "HgPdRh2O6", "space_group": "Cmmm", "property": "optical response and colour of a metal", "method": {"name": "r²SCAN", "program": "dft", "known_error": "In our tests on 21 metals, its reflectance near 633 nm missed the measured one by 4 percentage points in the median, but by 19 to 28 in copper, TiN and AuAl₂, and in an earlier test by 38 in VN."}, "notes": ["The spectrum is that of independent particles, without local fields or spin–orbit coupling. The free electrons' damping isn't calculated, but taken as 0.1 eV. The transitions between bands are smeared by 0.1 eV, and their lifetimes, which would smooth peaks and dips, are left out.", "A reflectance is a flat surface's at normal incidence, and the colour is that of its mirror reflection in daylight. They and ε are means over polarisations. The film is free-standing and has that mean ε, and the sunlight is AM1.5G. The sphere is far smaller than the wavelength, and a value for a range is a mean over photon energy.", "These are the figures of the magnetic order that is given, and can change much with that order. The plasma energy and colour can be far off if the moments are false.", "The lowest plasmon is taken as the first energy at which ε₁ rises through zero with an ε₂ under 2, or under 5 if that zero is sharp. The strongest peak of energy loss can lie far higher. Over 8 eV ε₁ often grazes zero, so the plasmon can be many eV wide, and another zero could have counted. Its energy hasn't been tested against measurement.", "The remaining notes are on the crystal's structure and ground state.", "Without a U, r²SCAN can turn an insulating oxide or halide with moments into a metal.", "The magnetic orders were compared without spin–orbit coupling, which is strong on Rh, and can change which is lowest.", "r²SCAN can give a metal moments that are too large, or that the real one lacks, and can choose the wrong order."], "structure": {"cell": {"a": 7.184, "b": 10.483, "c": 3.064}, "sites": [["Hg", "2a", 0, 0, 0], ["Pd", "2b", 0.5, 0, 0], ["Rh", "4f", 0.25, 0.25, 0.5], ["O", "4j", 0, 0.1814, 0.5], ["O", "8p", 0.2033, 0.3703, 0]], "relaxed_in": "r²SCAN", "starting_structure": "a calculated one from the Open Quantum Materials Database"}, "values": {"unscreened_plasma_energy_of_free_electrons_eV": 2.45, "least_unscreened_plasma_energy_over_polarisations_eV": 1.47, "polarisation_of_plasmon_and_onset": "along a", "lowest_plasmon_eV": 8.27, "interband_onset_eV": null, "reflectance_percent": {"450 nm": 37, "550 nm": 36, "633 nm": 30, "650 nm": 29}, "permittivity_at_633_nm": {"ε1": 11, "ε2": 4.2}, "interband_ε2": {"0.5 eV": 24, "0.75 eV": 12, "1 eV": 7.4, "1.25 eV": 4.7, "1.5 eV": 3.6, "2 eV": 4.8, "3 eV": 11, "5 eV": 6.4}, "colour_CIELAB": {"L*": 66, "a*": -2, "b*": -3, "C*": 3}, "sunlight_absorbed_by_an_opaque_piece_percent": 65, "daylight_through_a_10_nm_film_percent": 42, "width_of_hyperbolic_range_eV": 0.0, "absorption_of_a_small_sphere_in_water_um2_per_um3": {"400 to 700 nm": 9.6, "700 to 1350 nm": 8.6}, "mean_interband_ε2_from_800_to_2500_nm": 9.0}, "ground_state": {"method": "r²SCAN", "program": "dft", "energy_above_hull_meV_per_atom": 13, "magnetic_order": "ferromagnetic"}, "notes_on_the_results": {"notes": ["The free electrons' plasma energy is 2.45 eV (3.2 along a, 1.5 along b and 2.3 along c). The plasmon is given for light polarised along a, where the crystal conducts best. That polarisation's ε₁ first rises through zero at 1.36 eV, but with an ε₂ of 4.8 that is too damped to count as a plasmon. With such a loss a zero counts only if its width is under a fifth of its energy, and this one's width is 0.51 eV. The lowest zero that is sharp, or has little loss, is the plasmon at 8.27 eV.", "Up to 8 eV, the mean ε₂ of the transitions between bands has local peaks of 11 at 3.0 eV and 6.1 at 6.1 eV. For light polarised along a, the ε₂ of the transitions between bands is already over 1 at 0.3 eV, the lowest energy that is looked at, so no onset is given. A clear window, in which it stays under 1 just above the plasmon, is looked for only where the plasmon lies under 5 eV.", "At 633 nm, by axis, ε is 8.6 + 3.8i along a, 16 + 5.9i along b and 8.9 + 2.9i along c. Depending on the polarisation, it reflects 27% along a, 38% along b and 26% along c, a contrast of 12 points.", "Between 0.5 and 5 eV, a small sphere of it in water absorbs with its most prominent peak at 1.28 eV, where its cross-section for each volume is 11 μm² per μm³ and ε is −1.4 + 5.9i for the polarisation that absorbs most. By 5 eV that cross-section has risen further, to 63. The sphere's plasmon needs ε₁ near −3.5 and a small ε₂.", "From 4.17 eV to 6.98 eV, ε₁ is negative for one polarisation and positive for another, and that is the widest of several such stretches. But to count as hyperbolic it has to be larger in size than ε₂ in both, and no such range is 0.05 eV wide. Within that stretch it comes nearest at 6.19 eV, where ε is −2.6 + 5.6i along a, 0.21 + 4.9i along b and 3.1 + 6.7i along c."]}, "run_times": {"this_property": ["r²SCAN single point with independent-particle optics (10 atoms, 768 k-points, 192-point k-mesh for the optics, 108 bands, k·p interpolation between the k-points, spin-polarised): 67 s on 16 vCPUs (Intel Xeon)."]}}